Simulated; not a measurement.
{"material": "amorphous SiO₂/largely crystalline HfO₂ with an oxide layer of 75% P and 25% Nd", "family": "dipole layers between amorphous silica and largely crystalline hafnia", "design": {"dopant": "P", "codopant": "Nd", "share": 25}, "added_cations_1e14_per_cm2": {"Nd": 1.81, "P": 5.44}, "method": "Learned potentials made this structure. NEP89 quenched the two films, and PET-MAD relaxed them, and then, with every mass set to 25 u, melted the middle of the stack at 5000 K, held it at 3200 K for 4.5 ps, cooled it to 1400 K in 9 ps and then to 100 K, and relaxed it. r²SCAN in our DFT code at 500 eV (PAW, Γ point, dipole correction) then relaxed it for up to 12 steps, towards 0.12 eV/Å. Atoms tagged 0 stayed where the potentials put them, and those tagged 2 moved as one body. The undoped stacks' and crystalline oxides' values were calculated beforehand in our DFT code, with the same PAW files. A threshold shift is the vacuum step of a blank, which is the same stack with a layer of HfO₂, less this stack's. The learned potential is poor for open 4f shells, so it melted La in place of Nd, and only the DFT relaxation tells the two apart. There Nd is trivalent, with its 4f electrons held in the core, so their levels are left out of the gap. In trials with P alone, no chain of bonds joined the silica to the hafnia in 3 of 16 cells. The shift of such a cell is that of two separate faces with the oxide between them, and not of a bonded gate stack.", "check_against_measurements": "This method missed its check: for six elements, differences between mean shifts were 0.32 V off, where 0.25 was allowed and predicting no change gives 0.44. That supports a large change's direction, and not its size. The other quantities are unchecked. No measured shift was compared for Nd. No measured shift was compared for P.", "limits": "There is no silicon channel, gate metal or fixed charge, and the layer was put at the interface by hand. The potentials have no explicit long-range electrostatics. PET-MAD's energies favour large dipoles more than r²SCAN's do, so it probably exaggerates differences between layers. The slab's free faces can set its gap. The melt's height is fixed by an assumed volume for each oxide, which the added thickness mostly repeats.", "note": "This is one small glass. Its step scatters from glass to glass by 0.6 to 1.2 V, depending on the layer, so only the mean of many is a prediction. A state's shares are as our DFT code divides it among the atoms, and another division would give other shares.", "caution": "Some of these results are doubtful; see the notes after them.", "zero_of_the_shifts": "The blank only adds HfO₂ to HfO₂, which should shift nothing, yet its vacuum step lies 0.26 ± 0.05 V from that of the stack with no layer, for an unknown cause. So the zero of these shifts is unsure by about that much, and those from the blank were mostly more negative than the measured ones.", "threshold_shift_of_all_cells_V": {"mean": -0.706, "standard_error": 0.099, "cells": 126, "mean_from_the_stack_with_no_layer": -0.432}, "r2SCAN": {"vacuum_step_hafnia_less_silica_eV": -1.679, "slab_gap_eV": 3.935, "highest_filled_state_shares": {"O": 0.94, "Si": 0.05, "Hf": 0.0, "P": 0.01, "Nd": 0.01}, "lowest_empty_state_shares": {"O": 0.42, "Si": 0.0, "Hf": 0.57, "P": 0.0, "Nd": 0.01}, "threshold_shift_V": 0.403, "largest_force_left_eV_per_angstrom": 0.04, "dopants": {"Nd": {"effective_coordination_number": 5.35, "oxygen_bond_angstrom": 2.357, "share_of_its_oxygens_on_Si": 0.18, "share_of_its_oxygens_on_Hf": 0.27}, "P": {"effective_coordination_number": 3.93, "oxygen_bond_angstrom": 1.537, "share_of_its_oxygens_on_Si": 0.17, "share_of_its_oxygens_on_Hf": 0.52}}, "Si_O_Si_bridges": 45, "oxygens_on_one_Si": 6, "O_O_bonds": 0}, "structure_from_the_learned_potentials": {"cell_angstrom": [10.5, 10.5, 30.0], "elements": "O O O O O O Si O Si Si Si O O O O O Si Si Si O O O O O O Si Si Si O O O Si O O O O Si O O O O Si O O O O Si Si O O Si Si O O Si O O O O O Si Si Si Si O O O Si O O O Si O O Hf O O Hf Hf Hf O O O Hf O O O O Hf O O O Hf O O Hf O O O O Hf O Hf O O Hf O O O O O O Hf Hf Hf O Hf Hf O O O Hf Hf O Hf O O O Hf O Hf O O O O O O O O Hf Hf O O Hf O P O P O O O O O P O P O O P P O O O O O O Nd O O Nd", "tags": "01000110010010111010110110011101111010000110111101110000110000011010101022221112112112212212212122211122122221112211111112221112121121212122221111111111111111111111111111", "positions_angstrom": [[2.609, 7.785, 8.175], [6.806, 4.886, 11.663], [5.663, 5.964, 8.392], [4.306, 8.141, 6.226], [8.296, 1.01, 6.063], [7.086, 7.507, 12.09], [8.83, 1.749, 11.631], [8.242, 5.737, 7.386], [5.286, 4.387, 8.325], [10.117, 4.38, 11.777], [10.488, 8.053, 6.34], [6.395, 3.799, 7.316], [3.093, 2.812, 11.539], [2.153, 3.563, 5.606], [5.501, 3.712, 9.764], [1.062, 9.731, 9.52], [2.53, 4.289, 11.259], [8.825, 5.439, 5.9], [1.346, 8.188, 9.074], [3.838, 4.085, 7.663], [4.778, 1.063, 10.188], [4.854, 7.678, 10.588], [0.274, 1.742, 5.896], [7.671, 2.471, 10.755], [3.167, 9.11, 14.821], [6.728, 1.001, 6.393], [0.624, 3.317, 6.14], [3.457, 7.667, 14.307], [7.484, 7.14, 9.694], [9.652, 0.702, 10.723], [6.477, 1.127, 8.021], [5.733, 0.18, 9.222], [1.182, 4.605, 12.16], [6.608, 9.627, 10.205], [5.548, 2.628, 12.164], [6.797, 8.0, 7.41], [0.781, 3.514, 9.254], [1.538, 8.068, 5.822], [9.853, 0.628, 8.091], [2.889, 5.972, 6.151], [6.051, 10.086, 5.969], [3.428, 7.121, 11.201], [1.059, 1.936, 9.546], [4.785, 4.361, 5.246], [3.967, 0.6, 12.733], [2.069, 4.342, 9.71], [4.292, 1.694, 11.654], [0.172, 0.585, 9.471], [9.567, 6.902, 5.602], [10.044, 4.137, 10.144], [6.461, 8.033, 10.642], [7.568, 5.999, 12.538], [9.976, 4.324, 5.571], [4.895, 9.647, 8.291], [7.15, 6.618, 8.204], [6.222, 2.207, 5.409], [3.586, 5.501, 11.362], [1.977, 7.505, 10.464], [7.487, 4.775, 5.137], [0.604, 3.731, 7.695], [3.409, 4.463, 6.129], [5.507, 8.925, 6.972], [6.265, 3.812, 5.695], [6.401, 3.448, 11.081], [3.36, 7.644, 12.712], [0.049, 7.833, 7.992], [9.654, 2.93, 12.381], [2.859, 7.511, 6.591], [9.155, 5.589, 12.339], [9.984, 9.557, 5.991], [8.236, 0.804, 12.82], [9.77, 0.587, 6.484], [8.847, 3.63, 22.849], [1.854, 8.881, 22.856], [7.097, 10.294, 23.334], [3.597, 1.235, 24.863], [9.65, 4.353, 19.02], [1.766, 8.821, 20.75], [1.778, 3.477, 20.691], [5.349, 2.382, 24.437], [1.661, 4.766, 18.976], [9.001, 3.394, 16.742], [3.602, 8.926, 24.814], [10.491, 0.847, 19.596], [7.441, 7.22, 20.469], [1.85, 6.159, 23.046], [7.1, 6.485, 24.858], [0.148, 4.93, 21.2], [7.098, 5.044, 23.333], [1.849, 3.631, 22.851], [2.195, 7.143, 19.705], [5.352, 3.628, 22.85], [3.598, 10.294, 23.337], [0.845, 7.728, 16.717], [8.848, 8.879, 22.852], [0.166, 6.15, 19.448], [0.1, 6.485, 24.86], [5.347, 0.907, 23.048], [7.099, 1.236, 24.859], [3.432, 2.31, 20.793], [0.491, 3.536, 17.523], [0.725, 5.299, 16.447], [8.848, 2.382, 24.434], [3.6, 3.676, 24.808], [10.094, 1.336, 17.295], [1.851, 7.63, 24.438], [1.849, 0.908, 23.048], [0.098, 1.236, 24.861], [3.601, 6.483, 24.859], [0.15, 2.278, 21.129], [7.575, 1.194, 17.297], [3.671, 1.344, 17.599], [0.099, 10.296, 23.337], [3.599, 5.044, 23.332], [9.017, 3.531, 20.764], [9.043, 9.843, 19.059], [5.279, 3.631, 20.684], [3.578, 5.759, 18.934], [8.592, 1.868, 19.733], [1.349, 2.293, 18.99], [3.532, 4.845, 20.97], [5.35, 7.631, 24.434], [1.849, 2.382, 24.436], [0.098, 8.927, 24.812], [6.971, 6.519, 18.697], [3.418, 9.974, 21.154], [5.717, 1.893, 19.781], [8.849, 0.906, 23.046], [8.7, 8.674, 20.789], [5.347, 8.879, 22.849], [3.568, 0.756, 19.573], [7.161, 4.261, 21.152], [5.35, 6.156, 23.044], [5.585, 5.161, 19.338], [7.096, 8.927, 24.809], [10.443, 7.619, 20.763], [7.099, 3.678, 24.81], [7.316, 10.179, 21.11], [0.096, 3.678, 24.807], [0.099, 5.046, 23.333], [8.85, 7.631, 24.437], [8.85, 6.158, 23.046], [0.085, 10.08, 21.211], [7.13, 0.55, 19.323], [4.977, 7.035, 14.748], [5.376, 8.822, 18.029], [2.127, 2.987, 16.49], [8.771, 1.9, 16.661], [7.074, 5.814, 14.114], [2.935, 6.336, 17.125], [9.218, 9.822, 14.651], [9.03, 6.828, 18.347], [8.678, 1.673, 15.099], [8.189, 0.354, 14.296], [3.915, 3.796, 18.089], [6.445, 6.749, 15.238], [4.82, 9.165, 16.721], [6.929, 8.612, 18.058], [1.664, 6.515, 16.285], [3.591, 2.781, 16.97], [6.772, 0.09, 14.667], [1.754, 10.207, 19.235], [4.501, 2.764, 15.776], [4.928, 7.489, 18.695], [7.358, 7.943, 15.328], [2.23, 6.63, 14.835], [9.155, 8.656, 16.735], [5.208, 9.993, 19.048], [6.434, 6.058, 16.61], [4.468, 0.433, 14.938]]}, "structure_after_r2SCAN": {"cell_angstrom": [10.5, 10.5, 30.0], "elements": "O O O O O O Si O Si Si Si O O O O O Si Si Si O O O O O O Si Si Si O O O Si O O O O Si O O O O Si O O O O Si Si O O Si Si O O Si O O O O O Si Si Si Si O O O Si O O O Si O O Hf O O Hf Hf Hf O O O Hf O O O O Hf O O O Hf O O Hf O O O O Hf O Hf O O Hf O O O O O O Hf Hf Hf O Hf Hf O O O Hf Hf O Hf O O O Hf O Hf O O O O O O O O Hf Hf O O Hf O P O P O O O O O P O P O O P P O O O O O O Nd O O Nd", "tags": "01000110010010111010110110011101111010000110111101110000110000011010101022221112112112212212212122211122122221112211111112221112121121212122221111111111111111111111111111", "positions_angstrom": [[2.609, 7.785, 8.175], [6.8, 4.918, 11.654], [5.663, 5.964, 8.392], [4.306, 8.141, 6.226], [8.296, 1.01, 6.063], [7.088, 7.546, 12.066], [8.815, 1.802, 11.57], [8.242, 5.737, 7.386], [5.286, 4.387, 8.325], [10.116, 4.414, 11.762], [10.488, 8.053, 6.34], [6.395, 3.799, 7.316], [3.128, 2.862, 11.544], [2.153, 3.563, 5.606], [5.477, 3.73, 9.768], [1.061, 9.742, 9.51], [2.539, 4.33, 11.271], [8.825, 5.439, 5.9], [1.34, 8.196, 9.066], [3.838, 4.085, 7.663], [4.777, 1.078, 10.172], [4.865, 7.679, 10.53], [0.274, 1.742, 5.896], [7.686, 2.539, 10.672], [3.106, 9.265, 14.778], [6.728, 1.001, 6.393], [0.624, 3.317, 6.14], [3.443, 7.849, 14.223], [7.495, 7.147, 9.686], [9.653, 0.735, 10.708], [6.477, 1.127, 8.021], [5.73, 0.188, 9.214], [1.178, 4.622, 12.158], [6.615, 9.644, 10.191], [5.587, 2.636, 12.142], [6.797, 8.0, 7.41], [0.805, 3.532, 9.253], [1.538, 8.068, 5.822], [9.853, 0.628, 8.091], [2.889, 5.972, 6.151], [6.051, 10.086, 5.969], [3.434, 7.17, 11.172], [1.073, 1.952, 9.541], [4.785, 4.361, 5.246], [3.98, 0.644, 12.719], [2.092, 4.363, 9.715], [4.312, 1.728, 11.635], [0.182, 0.603, 9.463], [9.567, 6.902, 5.602], [10.067, 4.174, 10.129], [6.464, 8.052, 10.616], [7.563, 6.04, 12.514], [9.976, 4.324, 5.571], [4.895, 9.647, 8.291], [7.15, 6.618, 8.204], [6.222, 2.207, 5.409], [3.569, 5.56, 11.409], [1.965, 7.507, 10.45], [7.487, 4.775, 5.137], [0.604, 3.731, 7.695], [3.409, 4.463, 6.129], [5.507, 8.925, 6.972], [6.265, 3.812, 5.695], [6.409, 3.482, 11.06], [3.398, 7.814, 12.631], [0.049, 7.833, 7.992], [9.634, 2.964, 12.35], [2.859, 7.511, 6.591], [9.15, 5.623, 12.326], [9.984, 9.557, 5.991], [8.131, 0.878, 12.728], [9.77, 0.587, 6.484], [8.802, 3.875, 22.656], [1.809, 9.126, 22.663], [7.052, 10.539, 23.141], [3.552, 1.48, 24.67], [9.611, 4.589, 18.847], [1.719, 9.074, 20.563], [1.737, 3.72, 20.511], [5.304, 2.626, 24.244], [1.626, 5.001, 18.805], [8.943, 3.67, 16.534], [3.558, 9.171, 24.621], [10.448, 1.097, 19.41], [7.384, 7.45, 20.365], [1.805, 6.404, 22.853], [7.055, 6.73, 24.666], [0.107, 5.179, 21.016], [7.054, 5.289, 23.14], [1.805, 3.876, 22.659], [2.144, 7.382, 19.548], [5.307, 3.873, 22.657], [3.553, 10.538, 23.145], [0.743, 7.989, 16.507], [8.804, 9.124, 22.66], [0.141, 6.397, 19.289], [0.055, 6.73, 24.668], [5.302, 1.152, 22.856], [7.054, 1.481, 24.666], [3.394, 2.559, 20.605], [0.439, 3.778, 17.343], [0.661, 5.563, 16.328], [8.803, 2.627, 24.241], [3.555, 3.921, 24.615], [10.03, 1.624, 17.125], [1.806, 7.875, 24.246], [1.804, 1.153, 22.855], [0.053, 1.481, 24.668], [3.556, 6.728, 24.666], [0.109, 2.523, 20.944], [7.519, 1.49, 17.148], [3.606, 1.579, 17.394], [0.054, 10.54, 23.144], [3.554, 5.289, 23.14], [8.971, 3.767, 20.575], [9.022, 10.081, 18.85], [5.233, 3.866, 20.5], [3.53, 5.998, 18.753], [8.537, 2.095, 19.586], [1.322, 2.531, 18.812], [3.481, 5.084, 20.792], [5.305, 7.876, 24.242], [1.804, 2.626, 24.244], [0.053, 9.172, 24.619], [6.933, 6.737, 18.596], [3.367, 10.234, 20.965], [5.673, 2.134, 19.596], [8.804, 1.15, 22.853], [8.66, 8.91, 20.592], [5.302, 9.124, 22.657], [3.508, 1.013, 19.381], [7.121, 4.509, 20.956], [5.305, 6.401, 22.851], [5.523, 5.393, 19.178], [7.052, 9.172, 24.616], [10.407, 7.87, 20.594], [7.054, 3.923, 24.618], [7.281, 10.415, 20.915], [0.051, 3.923, 24.615], [0.054, 5.291, 23.141], [8.805, 7.876, 24.244], [8.805, 6.403, 22.854], [0.034, 10.33, 21.022], [7.081, 0.796, 19.137], [4.961, 7.2, 14.674], [5.358, 9.05, 17.894], [2.063, 3.235, 16.3], [8.706, 2.178, 16.482], [7.042, 5.906, 14.087], [2.845, 6.656, 16.998], [9.145, 10.046, 14.632], [8.985, 7.077, 18.239], [8.584, 1.906, 14.936], [8.094, 0.535, 14.226], [3.877, 4.046, 17.849], [6.421, 6.896, 15.162], [4.862, 9.371, 16.56], [6.912, 8.855, 17.966], [1.589, 6.78, 16.126], [3.532, 3.017, 16.749], [6.688, 0.27, 14.63], [1.704, 10.446, 19.048], [4.425, 2.948, 15.545], [4.891, 7.729, 18.56], [7.355, 8.076, 15.238], [2.185, 6.808, 14.691], [9.08, 8.861, 16.621], [5.144, 10.24, 18.874], [6.382, 6.238, 16.549], [4.412, 0.586, 14.897]]}, "notes_on_the_results": {"known_limit": "Where our DFT code holds a lanthanide's 4f shell in the core, it uses pslibrary's PAW files with an added f projector. That projector was set by agreement with VASP, so a repeat in VASP isn't wholly independent. "}, "run_times": ["melt and quench of 2 cells with the learned potential PET-MAD, 64 runs (170 atoms): 2,519 to 5,143 s each on 4 vCPUs (AMD EPYC, Intel Xeon).", "r²SCAN relaxation in our DFT code, 127 runs (170 atoms): 147 to 1,183 s each on 16 vCPUs (AMD EPYC, Intel Xeon).", "HSE06 single point in our DFT code, 4 runs (170 atoms): 701 to 963 s each on 16 vCPUs (Intel Xeon).", "r²SCAN relaxation in our DFT code (170 atoms): 905 s on 16 vCPUs (Intel Xeon)."]}